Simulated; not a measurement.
{"formula": "Rh2GaSn", "space_group": "P4/mmm", "property": "orbital make-up of the electronic states", "method": {"name": "r²SCAN, with Löwdin's projections of the states", "program": "our DFT code", "known_error": "In our tests on 61 crystals, our DFT code and VASP agreed within 0.05 eV on a centre and 1 point on a share nine times in ten, but another choice of orbitals often changes a share by 10 to 60% of itself, and typically moves a centre by 0.1 eV, or by 0.3 for an early metal's d and 0.7 for a metal's p."}, "notes": ["Our DFT code projects the states on free atoms' orbitals, made orthogonal by Löwdin's method, and our own script averages over energy, so counts and shares are approximate.", "A shell's centre is the mean energy of the middle 80% of its filled states, over all its element's atoms, and its marks are the means around their 10% and 90% points. Its count includes its share of the bonds, so a formally empty shell has one too.", "Energies are from the Fermi level, and states are counted down to −12 eV, or −17 for Ga 4s, Ga 4p, Sn 5s and Sn 5p. A shell may have gaps between its marks, so its centre is a mean and needn't be a level. Weight in a distant band can pull a mark far out, and the centre too.", "Densities of states are of both spins, and are converged to about 5%, except beside narrow peaks and in dips. Those at the Fermi level are averaged over about 0.1 eV, so beside a steep edge they take in its tail.", "The rest of the states lies in shells that aren't named, such as most elements' outer s, or in no orbital, as between the atoms. Most metals' empty p shells aren't projected on, so their neighbours' counts and shares take in part of that weight.", "These states are calculated without spin–orbit coupling, which would split Sn 5p."], "values": {"filled_shells": {"Rh 4d": {"electrons_per_atom": 8.5, "centre_eV": -2.9, "lower_mark_eV": -5.3, "upper_mark_eV": -1.3}, "Ga 4s": {"electrons_per_atom": 1.0, "centre_eV": -7.84, "lower_mark_eV": -9.7, "upper_mark_eV": -3.6}, "Ga 4p": {"electrons_per_atom": 2.0, "centre_eV": -4.59, "lower_mark_eV": -8.5, "upper_mark_eV": -1.6}, "Sn 5s": {"electrons_per_atom": 1.3, "centre_eV": -8.75, "lower_mark_eV": -11.5, "upper_mark_eV": -2.7}, "Sn 5p": {"electrons_per_atom": 2.5, "centre_eV": -4.94, "lower_mark_eV": -9.1, "upper_mark_eV": -1.6}}, "states_at_the_fermi_level_per_eV_per_atom": 0.35, "mean_states_per_eV_per_atom_in_ranges_from_the_fermi_level": {"−1.5 to 0 eV": 0.44, "−0.3 to 0 eV": 0.34, "0 to 0.3 eV": 0.4, "0 to 1.5 eV": 0.42}, "shares_at_the_fermi_level_percent": {"Rh 4d": 68, "Sn 5p": 15, "Ga 4p": 8, "Sn 5s": 2, "Ga 4s": 2, "the rest": 4}, "states_at_the_fermi_level_per_eV_per_atom_of_its_element": {"Rh 4d": 0.48, "Ga 4s": 0.026, "Ga 4p": 0.12, "Sn 5s": 0.03, "Sn 5p": 0.21}}, "structure": {"cell": {"a": 3.007, "c": 6.75}, "sites": [["Rh", "2g", 0, 0, 0.2267], ["Ga", "1c", 0.5, 0.5, 0], ["Sn", "1d", 0.5, 0.5, 0.5]], "relaxed_in": "r²SCAN", "starting_structure": "a calculated one from the Alexandria database"}, "ground_state": {"method": "r²SCAN", "program": "our DFT code", "energy_above_hull_meV_per_atom": 117, "magnetic_order": "none"}, "notes_on_the_results": {"notes": ["Within 1.5 eV of the Fermi level the density of states, per eV and atom and averaged over about 0.1 eV, is highest (0.96) at the lower end of that range. Within 1.5 eV of the Fermi level it is lowest (0.29) at +1.25 eV."]}, "run_times": {"this_property": ["Our DFT code, r²SCAN single point with density of states (4 atoms, 864 k-points, 4,840-point k-mesh for the density of states): 18 s on 4 vCPUs (AMD EPYC)."]}}